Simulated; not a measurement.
{"formula": "CuInCr4S8", "space_group": "F-43m", "property": "relaxed structure and formation energy", "method": {"name": "r²SCAN", "program": "dft", "known_error": "On compounds other than oxides and halides in our tests, it missed measured formation enthalpies by 0.06 eV per atom and volumes by 1.6% on average. Its competing phases and elements may have used any of our builds. Put on one zero, their energies agreed within 0.13 meV per atom in nine of ten, but about one magnetic run in fifty ended in another state."}, "notes": ["A learned potential took the relaxation's first steps, and DFT finished it. No distortion of lower symmetry was looked for, except any that an order of spins or orbitals brings, so the crystal may be unstable against one.", "The hull is built from a list of measured and predicted phases of these elements, in the same method. Most of those were relaxed by a learned potential and then loosely by DFT, which in a few left the potential's cell as it was.", "In our tests the cohesive energies of 22 transition metals missed by 0.4 eV per atom on average, and a compound carries its elements' errors in proportion.", "A label such as S1 counts that element's sites, in the structure's order.", "Its gap is called direct or indirect in the zone of the magnetic cell, which is twice as large as the crystal's primitive cell and folds its bands.", "r²SCAN can choose the wrong magnetic order, or give one to a crystal that really has none."], "caution": "Some of these results are doubtful; see the notes after them.", "values": {"formation_energy_eV_per_atom": -0.976, "energy_above_hull_meV_per_atom": 0, "cohesive_energy_eV_per_atom": 4.11, "band_gap_eV": 1.13, "gap_is_direct": false, "least_direct_gap_eV": 1.15, "density_g_per_cm3": 4.18, "volume_Å3_per_atom": 18.25, "magnetic_order": "antiferromagnetic", "kind_of_order_is_decided_in_this_method": true, "net_moment_μB_per_formula_unit": 0.0, "dimensions_of_bonding": 3, "is_polar": false, "nearest_neighbours_Å": {"Cu–S": 2.31, "Cr–S": 2.39, "In–S": 2.44}, "neighbours": {"Cu": "4 S at 2.31 Å [CuS₄ tetrahedron]", "In": "4 S at 2.44 Å [InS₄ tetrahedron]", "Cr": "6 S (3 at 2.39 and 3 at 2.44 Å) [CrS₆ octahedron, angles 80 to 95°]", "S1": "1 In at 2.44 Å and 3 Cr at 2.44 Å", "S2": "1 Cu at 2.31 Å and 3 Cr at 2.39 Å"}, "shortest_distances_of_other_pairs_Å": {"Cr–Cr": 3.41}, "lowest_mixture_of_other_formulas": [{"formula": "Cu3InCr8S16", "space_group": "R3m", "share_of_atoms": 0.667, "formation_energy_eV_per_atom": -0.928, "structure_is_by_analogy": true}, {"formula": "Cr2S3", "space_group": "R-3", "share_of_atoms": 0.238, "formation_energy_eV_per_atom": -1.044, "structure_is_from": "the Materials Project"}, {"formula": "InS", "space_group": "P6_3/mmc", "share_of_atoms": 0.095, "formation_energy_eV_per_atom": -0.707, "structure_is_by_analogy": true}], "energy_above_that_mixture_meV_per_atom": -42}, "structure": {"cell": {"a": 10.073}, "sites": [["Cu", "4a", 0, 0, 0], ["In", "4c", 0.25, 0.25, 0.25], ["Cr", "16e", 0.6304, 0.6304, 0.6304], ["S", "16e", 0.3897, 0.3897, 0.3897], ["S", "16e", 0.8676, 0.8676, 0.8676]], "relaxed_in": "r²SCAN", "before_relaxation": {"source": "a calculated one from the Materials Cloud three-dimensional crystals database, as copied in the data set Massive Atomic Diversity", "space_group": "F-43m", "cell": {"a": 9.964}, "sites": [["Cu", "4a", 0, 0, 0], ["In", "4c", 0.25, 0.25, 0.25], ["Cr", "16e", 0.6291, 0.6291, 0.6291], ["S", "16e", 0.3908, 0.3908, 0.3908], ["S", "16e", 0.8665, 0.8665, 0.8665]]}}, "notes_on_the_results": {"notes": ["Through its 4 S, Cu shares corners with 12 Cr. Through its 4 S, In shares corners with 12 Cr. Through its 6 S, Cr shares edges with 6 Cr, and corners with 3 Cu and 3 In.", "The formation energy is relative to fcc Cu, tetragonal In, antiferromagnetic bcc Cr and orthorhombic S₈.", "The InS in the mixture lies 5 meV per atom below a measured form, which is in space group Pnnm (COD 1540925).", "Learned potentials relaxed some other structures of this formula and put them higher, and DFT didn't calculate them. The nearest is in space group R3m, and is estimated to lie about 105 meV per atom higher.", "The relaxed crystal is itself among the listed phases, one built by analogy with a form of AgInCr₄S₈.", "In its magnetic order, a distortion strains the crystal by up to 0.3% and shifts atoms by up to 0.01 Å, which is averaged out in the structure that is given.", "Without a U, the gap in r²SCAN of a compound with moments on an open d shell can be several times too narrow."]}, "run_times": {"relaxation_and_ground_state": ["r²SCAN single point, 9 runs: from 5 s (14 atoms, 4×4×4 k-mesh, light settings) to 39 s (14 atoms, 6×6×6 k-mesh, spin-polarised) on 4 vCPUs, summing to 2.3 min.", "r²SCAN single point, 2 runs (28 atoms, spin-polarised): 11 s (32 k-points, light settings) and 17 s (108 k-points) on 16 vCPUs (AMD EPYC).", "r²SCAN relaxation (14 atoms, 4×4×4 k-mesh, spin-polarised, 6 steps): 16 s on 4 vCPUs (AMD EPYC).", "r²SCAN relaxation (28 atoms, 36 k-points, spin-polarised, 5 steps): 21 s on 16 vCPUs (AMD EPYC).", "r²SCAN single point with band energies, 2 runs (28 atoms, 108 k-points, spin-polarised): 31 s (bands at 12 k-points) and 35 s (bands at 30 k-points) on 16 vCPUs (AMD EPYC).", "Together these used 41 vCPU-minutes."]}}